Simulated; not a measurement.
{"formula": "Na4In3SbSe8", "space_group": "R-3m", "property": "orbital make-up of the electronic states", "method": {"name": "r²SCAN+rVV10, with Löwdin's projections of the states", "program": "our DFT code", "known_error": "In our tests on 61 crystals, our DFT code and VASP agreed within 0.05 eV on a centre and 1 point on a share nine times in ten, but another choice of orbitals often changes a share by 10 to 60% of itself, and typically moves a centre by 0.1 eV, or by 0.3 for an early metal's d and 0.7 for a metal's p."}, "notes": ["Our DFT code projects the states on free atoms' orbitals, made orthogonal by Löwdin's method, and our own script averages over energy, so counts and shares are approximate.", "A shell's centre is the mean energy of the middle 80% of its filled states, over all its element's atoms, and its marks are the means around their 10% and 90% points. Its count includes its share of the bonds, so a formally empty shell has one too.", "Energies are from the valence-band top, and states are counted down to −17 eV. A shell may have gaps between its marks, so its centre is a mean and needn't be a level. Weight in a distant band can pull a mark far out, and the centre too.", "The shares of the highest filled and the lowest empty state are means over any states that are degenerate with them. Those within 0.3 eV can differ, since a flatter band nearby can outweigh that state.", "The rest of the states lies in shells that aren't named, such as most elements' outer s, or in no orbital, as between the atoms. Most metals' empty p shells aren't projected on, so their neighbours' counts and shares take in part of that weight.", "These states are calculated without spin–orbit coupling, which would split In 5p, Sb 5p and Se 4p.", "The remaining notes are on the crystal's structure and ground state.", "Without spin–orbit coupling, a narrow gap in r²SCAN+rVV10 of a compound of Sb, Te, Hg or Tl can be too wide as well as too narrow."], "structure": {"cell": {"a": 8.015, "c": 20.801}, "sites": [["Na", "3a", 0, 0, 0], ["Na", "9e", 0.5, 0, 0], ["In", "9d", 0.5, 0, 0.5], ["Sb", "3b", 0, 0, 0.5], ["Se", "6c", 0, 0, 0.2403], ["Se", "18h", 0.1623, 0.8377, 0.0905]], "relaxed_in": "r²SCAN+rVV10", "starting_structure": "a calculated one from the Alexandria database"}, "values": {"filled_shells": {"In 5s": {"electrons_per_atom": 1.0, "centre_eV": -6.14, "lower_mark_eV": -11.9, "upper_mark_eV": -4.8}, "In 5p": {"electrons_per_atom": 1.6, "centre_eV": null, "lower_mark_eV": null, "upper_mark_eV": -2.2}, "Sb 5s": {"electrons_per_atom": 2.0, "centre_eV": -7.85, "lower_mark_eV": -12.1, "upper_mark_eV": -0.4}, "Sb 5p": {"electrons_per_atom": 2.3, "centre_eV": null, "lower_mark_eV": null, "upper_mark_eV": -2.4}, "Se 4p": {"electrons_per_atom": 4.8, "centre_eV": -2.48, "lower_mark_eV": -5.1, "upper_mark_eV": -1.1}}, "shares_within_0.3_eV_of_the_valence_band_top_percent": {"Se 4p": 76, "Sb 5s": 19, "In 5p": 1, "the rest": 3}, "shares_within_0.3_eV_of_the_conduction_band_bottom_percent": {"In 5s": 45, "Se 4p": 29, "In 5p": 1, "the rest": 25}, "shares_of_the_highest_filled_state_percent": {"Se 4p": 78, "Sb 5s": 19, "the rest": 2}, "shares_of_the_lowest_empty_state_percent": {"In 5s": 47, "Se 4p": 27, "the rest": 27}}, "ground_state": {"method": "r²SCAN+rVV10", "program": "our DFT code", "energy_above_hull_meV_per_atom": 13, "magnetic_order": "none"}, "notes_on_the_results": {"notes": ["Part of In 5p lies far down, among the s bands, which pull its lower mark down to −13.2 eV, and can pull its centre too, which comes out at −6.07 eV, so neither is given as a value.", "Part of Sb 5p lies far down, among the s bands, which pull its lower mark down to −10.8 eV, and can pull its centre too, which comes out at −4.36 eV, so neither is given as a value."]}, "run_times": {"this_property": ["Our DFT code, r²SCAN+rVV10 single point with density of states (16 atoms, 5×5×5 k-mesh, 9×9×9 k-mesh for the density of states): 56 s on 16 vCPUs (Intel Xeon)."]}}